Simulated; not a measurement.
{"material": "amorphous Zr₀.₈Ga₀.₂O₁.₉ on monolayer MoS₂", "family": "amorphous insulators on monolayer channels", "design": {"channel": "MoS2", "host": "Zr", "guest": "Ga", "share": 0.2, "nitrogen": 0}, "what": "one periodic stack of amorphous Zr₀.₈Ga₀.₂O₁.₉ and monolayer MoS₂, with two interfaces", "formula": "Ga8Mo12Zr32H8O80S24", "method": "A stack is periodic, with one perfect trigonal prismatic sheet of 12 formula units between the two faces of a film of the insulator. The film was melted and quenched alone by the learned potential PET-MAD, with every mass set to 25 u, and four hydrogens on each face, which extra anions balance (two H₂O in an oxide). Restraints kept it within 21 Å, the anions apart, and each hydrogen on an anion near its face. That potential, with D3's dispersion, laid the sheet on the film and set the stack's height. Then r²SCAN+rVV10 relaxed its atoms for up to about eight steps at Γ, and r²SCAN at one other k-point lined up the sheet and the film's middle by the potentials at their atoms. The insulator's edges are medians over 6 cells of the glass alone, which PET-MAD quenched and r²SCAN relaxed. They are from PBE0 with 1/ε∞ of exact exchange, in one snapshot of PET-MAD's zero-point and 300 K vibrations. The sheet is cut from the 2H crystal, as r²SCAN+rVV10 relaxes that. Its edges are the free sheet's in HSE06, each moved as spin–orbit coupling moves r²SCAN's. The code is our DFT code, but for the crystal, the spin–orbit shifts and the glass's ε∞, which are VASP's.", "check_against_measurements": {"summary": "This method failed its check, against 20 barriers for holes by photoemission on MoS₂ and WS₂ of one or more layers. A change of insulator was 1.31 eV off (root mean square), where 0.5 was allowed and predicting no change gives 1.28. The values were 1.0 eV off, and the worst, one each of TiO₂ and ZnO, 2.5 eV. Three changes of channel on silica were 0.95 eV off, against 0.57. Six conduction edges by internal photoemission were from 0.4 eV too low to 1.4 eV too high. These figures are from before hydrogen was tethered to the anions in the melt. The channel's gap, which the barrier for electrons subtracts, is unchecked, as are the density, the permittivity and the bonds.", "properties": {}}, "caveats": ["The barriers rest on the dipoles of the film's faces, which the potential and the assumed amount of hydrogen set, and the standard errors leave that out. The potential feels no long-range field, and nothing keeps a film unpolarised. So a stack's barriers are for the film's middle, between faces whose own can differ by 2 eV. An insulator that is grown on a sheet may meet it quite differently, and its screening of the sheet's gap isn't included.", "A stack has a gap if r²SCAN gives it over 0.3 eV at its one k-point. The others are averaged in, and the mean is unsound if they are the majority.", "By our own rule, a cell is partly crystallised if its cations' strongest Bragg peak is over half a perfect crystal's. Glassy ones have 0.15 to 0.4 of it, and some lie between.", "The hybrid's gaps of these glasses can miss those of real films by about 2 eV either way. Silica's is 9.9 eV against a measured 8.9 (Afanas'ev and Stesmans, 2000).", "The quick quench leaves defects in some films, such as molecules of water, or silicon with under four anions."], "against_photoemission": "This very pair wasn't compared. In the check's ZrO₂ on monolayer MoS₂, the barrier for holes is 1.51 eV below one group's measured value. In the check's ZrO₂ on multilayer MoS₂, the barrier for holes is 0.23 eV above one group's measured value. Those two groups' measurements conflict by about 1.7 eV, once the calculated change with thickness is allowed for. This design may miss by another amount.", "this_stack": {"electron_barrier_ev": 1.746, "hole_barrier_ev": 1.699, "r2scan_gap_at_one_k_point_ev": 2.136}, "mean_of_all_stacks": {"electron_barrier_ev": 1.73, "hole_barrier_ev": 1.715, "percent_with_a_gap": 100.0}, "partly_crystallised": false, "strongest_bragg_peak_of_the_cations": 0.335, "closest_pair_across_without_hydrogen": {"atoms": "S–O", "angstrom": 3.15}, "hydrogens_on_no_anion": 0, "oxygens_with_two_or_more_hydrogens": 1, "quench_ps": 14.1, "structure_from_learned_potential": {"lattice_angstrom": [[11.0, 0.0, 0.0], [-5.5, 9.526, 0.0], [0.0, 0.0, 26.282]], "sites_fractional": [["Mo", 0.1683, 0.6717, 0.0615], ["S", 0.8359, 0.3383, 0.0022], ["S", 0.835, 0.339, 0.1204], ["Mo", 0.3358, 0.0062, 0.061], ["S", 0.0022, 0.6713, 0.0018], ["S", 0.0009, 0.6726, 0.1199], ["Mo", 0.1689, 0.1725, 0.0612], ["S", 0.8346, 0.8392, 0.0017], ["S", 0.8338, 0.8387, 0.1187], ["Mo", 0.3356, 0.5051, 0.0615], ["S", 0.0027, 0.1732, 0.0021], ["S", 0.002, 0.1717, 0.1205], ["Mo", 0.5022, 0.8385, 0.0612], ["S", 0.1686, 0.5048, 0.0026], ["S", 0.1689, 0.5056, 0.1208], ["Mo", 0.5023, 0.3388, 0.0612], ["S", 0.1704, 0.0074, 0.0018], ["S", 0.1697, 0.0064, 0.1198], ["Mo", 0.6676, 0.6707, 0.0605], ["S", 0.3357, 0.3391, 0.0022], ["S", 0.3359, 0.3389, 0.1205], ["Mo", 0.8356, 0.0068, 0.0608], ["S", 0.5011, 0.6715, 0.0018], ["S", 0.503, 0.6722, 0.1201], ["Mo", 0.6686, 0.1721, 0.0612], ["S", 0.3349, 0.8384, 0.0022], ["S", 0.3353, 0.8395, 0.1204], ["Mo", 0.8348, 0.5051, 0.0609], ["S", 0.5025, 0.1725, 0.002], ["S", 0.5021, 0.1725, 0.1203], ["Mo", 0.0026, 0.8394, 0.0606], ["S", 0.6684, 0.5045, 0.0017], ["S", 0.6689, 0.5059, 0.1201], ["Mo", 0.0021, 0.3381, 0.0617], ["S", 0.6685, 0.0058, 0.0019], ["S", 0.6689, 0.0059, 0.1203], ["O", 0.9731, 0.4268, 0.3124], ["O", 0.0946, 0.1885, 0.6875], ["O", 0.0898, 0.7904, 0.631], ["Zr", 0.4761, 0.1556, 0.6736], ["Zr", 0.778, 0.1496, 0.6867], ["Zr", 0.5716, 0.0845, 0.3729], ["Zr", 0.4242, 0.4174, 0.4845], ["O", 0.3212, 0.532, 0.4519], ["O", 0.327, 0.2293, 0.5252], ["Zr", 0.7091, 0.4441, 0.5767], ["O", 0.5429, 0.332, 0.6259], ["O", 0.9526, 0.3376, 0.7111], ["O", 0.3641, 0.8142, 0.7442], ["Zr", 0.2876, 0.6736, 0.3982], ["O", 0.1142, 0.8796, 0.3202], ["Zr", 0.6403, 0.0166, 0.575], ["O", 0.6101, 0.9855, 0.3175], ["O", 0.853, 0.4809, 0.6369], ["O", 0.6773, 0.9641, 0.4124], ["O", 0.9557, 0.1269, 0.2674], ["Ga", 0.7187, 0.2361, 0.4868], ["O", 0.883, 0.6502, 0.4491], ["Zr", 0.5175, 0.4914, 0.6769], ["Zr", 0.1338, 0.0509, 0.4883], ["O", 0.4743, 0.0162, 0.8444], ["O", 0.4709, 0.702, 0.3665], ["O", 0.6508, 0.593, 0.6102], ["Zr", 0.1213, 0.3429, 0.4358], ["O", 0.4646, 0.0232, 0.5551], ["O", 0.8639, 0.622, 0.3379], ["Zr", 0.0124, 0.5743, 0.4705], ["O", 0.2483, 0.7221, 0.5708], ["O", 0.2809, 0.1115, 0.6289], ["Zr", 0.6744, 0.8637, 0.3464], ["O", 0.2455, 0.4137, 0.3566], ["O", 0.7291, 0.2774, 0.5551], ["Zr", 0.0562, 0.6443, 0.3101], ["O", 0.6245, 0.7023, 0.7043], ["O", 0.2305, 0.3702, 0.7648], ["Zr", 0.2213, 0.1567, 0.7373], ["Ga", 0.4197, 0.9603, 0.4815], ["Zr", 0.027, 0.9951, 0.2842], ["O", 0.3482, 0.0536, 0.738], ["O", 0.1816, 0.1745, 0.3157], ["Ga", 0.3022, 0.2753, 0.5898], ["Zr", 0.1618, 0.4166, 0.6765], ["Zr", 0.0422, 0.9017, 0.8222], ["O", 0.3515, 0.9302, 0.6546], ["O", 0.7774, 0.1067, 0.5089], ["O", 0.3255, 0.402, 0.6382], ["O", 0.3651, 0.5652, 0.7061], ["O", 0.6276, 0.6867, 0.2997], ["Ga", 0.6979, 0.5912, 0.4566], ["O", 0.5572, 0.128, 0.4525], ["Zr", 0.0645, 0.2966, 0.3081], ["Zr", 0.2598, 0.9293, 0.5812], ["O", 0.2171, 0.429, 0.2556], ["Zr", 0.5009, 0.7927, 0.6975], ["O", 0.2482, 0.6621, 0.3214], ["O", 0.4335, 0.7025, 0.2387], ["O", 0.2693, 0.2674, 0.4345], ["O", 0.5079, 0.8529, 0.5039], ["O", 0.6001, 0.6711, 0.4859], ["Zr", 0.3966, 0.5836, 0.2992], ["Zr", 0.9538, 0.8106, 0.3931], ["O", 0.6112, 0.1011, 0.6408], ["O", 0.3633, 0.4857, 0.5447], ["O", 0.9175, 0.9104, 0.4613], ["O", 0.7266, 0.718, 0.3966], ["Zr", 0.059, 0.5979, 0.6054], ["O", 0.6794, 0.2589, 0.7154], ["O", 0.0126, 0.8615, 0.8935], ["O", 0.8533, 0.8641, 0.6504], ["Ga", 0.247, 0.9371, 0.3747], ["O", 0.0649, 0.4233, 0.5044], ["O", 0.1063, 0.7334, 0.3925], ["Zr", 0.8531, 0.4633, 0.7102], ["Ga", 0.6974, 0.7756, 0.6067], ["O", 0.7504, 0.8977, 0.5539], ["O", 0.966, 0.2375, 0.3811], ["O", 0.0805, 0.4986, 0.4075], ["O", 0.3811, 0.8974, 0.4058], ["Ga", 0.3663, 0.9436, 0.7904], ["Zr", 0.3468, 0.2776, 0.3611], ["O", 0.3989, 0.1179, 0.3567], ["O", 0.7016, 0.2807, 0.3578], ["O", 0.9289, 0.5687, 0.5436], ["O", 0.6723, 0.9691, 0.722], ["O", 0.2297, 0.6972, 0.4734], ["O", 0.1394, 0.6046, 0.6801], ["O", 0.552, 0.8196, 0.6208], ["O", 0.0023, 0.8893, 0.22], ["Zr", 0.8326, 0.7495, 0.7181], ["Zr", 0.0499, 0.0185, 0.6332], ["Zr", 0.9768, 0.2486, 0.5529], ["O", 0.5465, 0.4473, 0.41], ["Ga", 0.8843, 0.3569, 0.377], ["Zr", 0.6598, 0.5572, 0.3436], ["O", 0.1495, 0.1045, 0.8072], ["O", 0.8423, 0.129, 0.6148], ["O", 0.0766, 0.4175, 0.6078], ["Zr", 0.7252, 0.8867, 0.4762], ["O", 0.86, 0.8233, 0.7867], ["O", 0.1422, 0.9919, 0.4141], ["O", 0.0853, 0.959, 0.5612], ["O", 0.0617, 0.6778, 0.2378], ["O", 0.0491, 0.1859, 0.49], ["O", 0.6226, 0.4474, 0.508], ["O", 0.1025, 0.1919, 0.5872], ["O", 0.4682, 0.4235, 0.3099], ["O", 0.1718, 0.8405, 0.7946], ["O", 0.7065, 0.5286, 0.7152], ["O", 0.8875, 0.9146, 0.3405], ["O", 0.084, 0.9478, 0.7079], ["Zr", 0.1842, 0.8146, 0.7056], ["O", 0.9689, 0.6711, 0.7289], ["O", 0.2502, 0.9457, 0.4995], ["Zr", 0.3486, 0.6519, 0.5208], ["O", 0.4212, 0.3043, 0.716], ["O", 0.8412, 0.3793, 0.4464], ["H", 0.2085, 0.452, 0.2209], ["H", 0.3753, 0.7414, 0.2297], ["H", 0.9443, 0.8822, 0.1914], ["H", 0.0478, 0.7515, 0.2231], ["H", 0.1881, 0.3693, 0.7969], ["H", 0.3065, 0.4688, 0.754], ["H", 0.0049, 0.8341, 0.9284], ["H", 0.5631, 0.0953, 0.8349]]}, "structure_after_r2scan": {"lattice_angstrom": [[11.0, 0.0, 0.0], [-5.5, 9.526, 0.0], [0.0, 0.0, 26.282]], "sites_fractional": [["Mo", 0.1773, 0.7076, 0.0603], ["S", 0.8434, 0.3738, 0.0006], ["S", 0.8431, 0.3743, 0.1196], ["Mo", 0.3434, 0.0409, 0.0599], ["S", 0.0106, 0.707, 0.0009], ["S", 0.0096, 0.7079, 0.1188], ["Mo", 0.1768, 0.2077, 0.0598], ["S", 0.8429, 0.8748, 0.0002], ["S", 0.842, 0.874, 0.1181], ["Mo", 0.3436, 0.541, 0.06], ["S", 0.0101, 0.2083, 0.0005], ["S", 0.0101, 0.2073, 0.1195], ["Mo", 0.5101, 0.8741, 0.0598], ["S", 0.1767, 0.5409, 0.0009], ["S", 0.1772, 0.5409, 0.1199], ["Mo", 0.51, 0.3741, 0.0599], ["S", 0.1776, 0.0417, 0.0002], ["S", 0.1769, 0.0413, 0.119], ["Mo", 0.6759, 0.7068, 0.0594], ["S", 0.3436, 0.3745, 0.0005], ["S", 0.3434, 0.3741, 0.1194], ["Mo", 0.8431, 0.0417, 0.0597], ["S", 0.5094, 0.7073, 0.0002], ["S", 0.5106, 0.7075, 0.1191], ["Mo", 0.6766, 0.2075, 0.06], ["S", 0.3432, 0.874, 0.0006], ["S", 0.3438, 0.8744, 0.1196], ["Mo", 0.8428, 0.5404, 0.0598], ["S", 0.51, 0.2074, 0.0005], ["S", 0.5099, 0.2075, 0.1194], ["Mo", 0.0104, 0.875, 0.0594], ["S", 0.6763, 0.5401, 0.0002], ["S", 0.6765, 0.541, 0.1193], ["Mo", 0.01, 0.3743, 0.0603], ["S", 0.6763, 0.0411, 0.0004], ["S", 0.6765, 0.0408, 0.1194], ["O", 0.9729, 0.4188, 0.3129], ["O", 0.0905, 0.1782, 0.6878], ["O", 0.0844, 0.7817, 0.6315], ["Zr", 0.4737, 0.144, 0.6745], ["Zr", 0.7748, 0.1376, 0.6874], ["Zr", 0.5711, 0.077, 0.3736], ["Zr", 0.4241, 0.4124, 0.4856], ["O", 0.32, 0.5258, 0.4524], ["O", 0.3263, 0.224, 0.5261], ["Zr", 0.7042, 0.4313, 0.5775], ["O", 0.5366, 0.3176, 0.6256], ["O", 0.9482, 0.3278, 0.7105], ["O", 0.3591, 0.8033, 0.7442], ["Zr", 0.2855, 0.6663, 0.3984], ["O", 0.1142, 0.8745, 0.3189], ["Zr", 0.6371, 0.0036, 0.5759], ["O", 0.6102, 0.9788, 0.3183], ["O", 0.848, 0.4713, 0.6382], ["O", 0.6778, 0.9562, 0.413], ["O", 0.9537, 0.119, 0.2683], ["Ga", 0.7151, 0.2237, 0.4882], ["O", 0.8823, 0.6373, 0.4471], ["Zr", 0.5121, 0.4813, 0.6776], ["Zr", 0.132, 0.0432, 0.4877], ["O", 0.4743, 0.0036, 0.8441], ["O", 0.4699, 0.696, 0.3667], ["O", 0.6456, 0.5802, 0.6111], ["Zr", 0.1207, 0.3358, 0.4364], ["O", 0.4612, 0.01, 0.5559], ["O", 0.864, 0.6144, 0.3369], ["Zr", 0.009, 0.563, 0.4725], ["O", 0.2406, 0.7129, 0.571], ["O", 0.2753, 0.0993, 0.6305], ["Zr", 0.674, 0.8564, 0.3469], ["O", 0.2459, 0.4073, 0.3573], ["O", 0.7292, 0.267, 0.5564], ["Zr", 0.056, 0.6371, 0.3097], ["O", 0.6197, 0.6915, 0.7051], ["O", 0.225, 0.3592, 0.7659], ["Zr", 0.2179, 0.1464, 0.737], ["Ga", 0.4164, 0.9494, 0.4819], ["Zr", 0.027, 0.9877, 0.2836], ["O", 0.3436, 0.0418, 0.7386], ["O", 0.1807, 0.1673, 0.3161], ["Ga", 0.2995, 0.262, 0.5912], ["Zr", 0.1584, 0.407, 0.6768], ["Zr", 0.038, 0.8922, 0.8222], ["O", 0.347, 0.919, 0.655], ["O", 0.7729, 0.0935, 0.5101], ["O", 0.321, 0.3903, 0.6384], ["O", 0.361, 0.5563, 0.7054], ["O", 0.6262, 0.6802, 0.2999], ["Ga", 0.6975, 0.5789, 0.4557], ["O", 0.5547, 0.1181, 0.4535], ["Zr", 0.0649, 0.2889, 0.3083], ["Zr", 0.2553, 0.9191, 0.5815], ["O", 0.2176, 0.42, 0.2555], ["Zr", 0.4964, 0.7826, 0.6976], ["O", 0.2456, 0.6496, 0.3218], ["O", 0.4279, 0.6946, 0.2397], ["O", 0.2686, 0.2609, 0.4355], ["O", 0.5012, 0.838, 0.5034], ["O", 0.6029, 0.6603, 0.4854], ["Zr", 0.3955, 0.5758, 0.2999], ["Zr", 0.9533, 0.8028, 0.3925], ["O", 0.6078, 0.0881, 0.6418], ["O", 0.3662, 0.4829, 0.5452], ["O", 0.9167, 0.9, 0.4617], ["O", 0.7265, 0.7093, 0.3962], ["Zr", 0.0532, 0.5885, 0.6071], ["O", 0.6751, 0.2468, 0.7158], ["O", 0.0087, 0.8568, 0.8943], ["O", 0.8488, 0.8503, 0.6501], ["Ga", 0.2465, 0.9302, 0.3738], ["O", 0.0715, 0.4192, 0.5063], ["O", 0.1092, 0.7286, 0.3894], ["Zr", 0.8475, 0.4523, 0.7117], ["Ga", 0.6932, 0.7626, 0.6064], ["O", 0.7469, 0.8855, 0.5541], ["O", 0.9676, 0.2293, 0.3814], ["O", 0.0774, 0.4909, 0.4082], ["O", 0.3804, 0.8897, 0.4059], ["Ga", 0.3632, 0.9325, 0.7908], ["Zr", 0.3459, 0.2702, 0.3619], ["O", 0.3989, 0.1109, 0.3568], ["O", 0.7031, 0.2731, 0.3597], ["O", 0.9245, 0.5581, 0.5446], ["O", 0.6692, 0.957, 0.7228], ["O", 0.2236, 0.6903, 0.473], ["O", 0.1354, 0.5963, 0.6807], ["O", 0.5492, 0.8081, 0.621], ["O", 0.0005, 0.8815, 0.219], ["Zr", 0.8274, 0.739, 0.7185], ["Zr", 0.0443, 0.0077, 0.6333], ["Zr", 0.9746, 0.2396, 0.5532], ["O", 0.5466, 0.4391, 0.4096], ["Ga", 0.8861, 0.3494, 0.3779], ["Zr", 0.6596, 0.5496, 0.3427], ["O", 0.1462, 0.0944, 0.8067], ["O", 0.8394, 0.1165, 0.6155], ["O", 0.0724, 0.4086, 0.6086], ["Zr", 0.7232, 0.8751, 0.4765], ["O", 0.8552, 0.8121, 0.7872], ["O", 0.1416, 0.9848, 0.4135], ["O", 0.0832, 0.9515, 0.5613], ["O", 0.0655, 0.6741, 0.2373], ["O", 0.0456, 0.1777, 0.49], ["O", 0.6219, 0.437, 0.5081], ["O", 0.0993, 0.1829, 0.5875], ["O", 0.4668, 0.4152, 0.3104], ["O", 0.1686, 0.8311, 0.7956], ["O", 0.7015, 0.5179, 0.7154], ["O", 0.8874, 0.9064, 0.3401], ["O", 0.0783, 0.9376, 0.7083], ["Zr", 0.1797, 0.8044, 0.7063], ["O", 0.9639, 0.6607, 0.7302], ["O", 0.2494, 0.9408, 0.4998], ["Zr", 0.3388, 0.6402, 0.5216], ["O", 0.4174, 0.2936, 0.7163], ["O", 0.8436, 0.3648, 0.4487], ["H", 0.2091, 0.4504, 0.222], ["H", 0.3669, 0.7298, 0.2298], ["H", 0.9377, 0.8704, 0.1915], ["H", 0.0496, 0.7467, 0.2226], ["H", 0.1891, 0.3533, 0.7998], ["H", 0.3033, 0.456, 0.7575], ["H", 0.0146, 0.8093, 0.9241], ["H", 0.5712, 0.0365, 0.8359]]}, "definitions": "The barrier for holes is the channel's valence edge less the insulator's, and that for electrons is the insulator's conduction edge less the channel's. By our own rule, the glass's valence edge passes over one filled level for every 20 anions, which in oxides usually puts it 0.2 to 0.7 eV under the highest, and with nitrogen can put it further. Its conduction edge passes over up to as many empty levels that are spread over fewer than ten atoms.", "run_times": ["r²SCAN and HSE06 on the channel in our DFT code, 2 runs (3 to 12 atoms): 8 to 30 s each on 16 vCPUs (AMD EPYC, Intel Xeon).", "melt, quench and vibrations of the glass with PET-MAD, 6 runs (116 atoms): 1,118 to 2,377 s each on 4 vCPUs (AMD EPYC, Intel Xeon).", "r²SCAN relaxation of the glass in our DFT code, 6 runs (116 atoms): 289 to 874 s each on 16 vCPUs (AMD EPYC, Intel Xeon).", "levels of the glass in our DFT code, once with HSE06 and twice with dielectric-dependent PBE0, 6 runs (116 atoms): 383 to 644 s each on 16 vCPUs (AMD EPYC, Intel Xeon).", "melt and quench of the film with PET-MAD, 16 runs (128 atoms): 2,256 to 2,701 s each on 4 vCPUs (AMD EPYC).", "relaxation of the sheet on the film with PET-MAD and D3, 16 runs (164 atoms): 298 to 764 s each on 4 vCPUs (AMD EPYC).", "r²SCAN+rVV10 relaxation of the stack in our DFT code, 16 runs (164 atoms): 52 to 127 s each on 16 vCPUs (AMD EPYC)."]}